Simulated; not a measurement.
{"formula": "Ni2In9", "space_group": "P2/m", "property": "Bader charges", "method": {"name": "r²SCAN, with Bader's analysis of the density", "program": "our DFT code", "known_error": "In our tests on over 100 crystals, our DFT code's and VASP's mean charges of an element differed by 0.01 e in the median, and by about 0.3 e at most, in perchlorates, where our DFT code's match a calculation with all the electrons."}, "notes": ["Sites are numbered by element in the order of the structure's list, and are given only where an element's atoms differ by 0.05 e or more.", "A Bader charge is not an oxidation state: in a salt it's usually smaller, and in an alloy it also counts how the atoms share the space.", "Our own script averages the atoms' charges, and gives any maximum of the density on a bond between two like atoms of a non-metal or metalloid to those atoms.", "Electrons between the atoms, as in an electride, count as an atom's unless the density has a maximum there."], "caution": "The crystal's structure or ground state is in some doubt; see the notes after the results.", "structure": {"cell": {"a": 9.384, "b": 3.128, "c": 9.112, "beta": 110.1}, "sites": [["Ni", "2m", 0.4839, 0, 0.3455], ["In", "1a", 0, 0, 0], ["In", "2m", 0.0144, 0, 0.3402], ["In", "2m", 0.3275, 0, 0.8097], ["In", "2n", 0.3268, 0.5, 0.1107], ["In", "2n", 0.3137, 0.5, 0.4589]], "relaxed_in": "r²SCAN", "starting_structure": "a calculated one from the Alexandria database"}, "values": {"mean_charges_e": {"Ni": -0.44, "In": 0.1}, "charges_of_unlike_sites_e": {"In1": -0.01, "In2": -0.02, "In3": 0.11, "In4": 0.12, "In5": 0.24}, "mean_basin_volumes_Å3": {"Ni": 14.8, "In": 24.6}}, "ground_state": {"method": "r²SCAN", "program": "our DFT code", "energy_above_hull_meV_per_atom": 78, "magnetic_order": "none"}, "notes_on_the_results": {"notes": ["The remaining notes are on the crystal's structure and ground state.", "The crystal's relaxation moved far from the starting structure."]}, "run_times": {"this_property": ["Our DFT code, r²SCAN single point with Bader charges (11 atoms, 360 k-points): 42 s on 16 vCPUs (Intel Xeon)."]}}